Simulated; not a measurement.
{"formula": "Pt2ZnIn", "space_group": "P4/mmm", "property": "orbital make-up of the electronic states", "method": {"name": "r²SCAN, with Löwdin's projections of the states", "program": "our DFT code", "known_error": "In our tests on 61 crystals, our DFT code and VASP agreed within 0.05 eV on a centre and 1 point on a share nine times in ten, but another choice of orbitals often changes a share by 10 to 60% of itself, and typically moves a centre by 0.1 eV, or by 0.3 for an early metal's d and 0.7 for a metal's p."}, "notes": ["Our DFT code projects the states on free atoms' orbitals, made orthogonal by Löwdin's method, and our own script averages over energy, so counts and shares are approximate.", "A shell's centre is the mean energy of the middle 80% of its filled states, over all its element's atoms, and its marks are the means around their 10% and 90% points. Its count includes its share of the bonds, so a formally empty shell has one too.", "In our tests against measurement (in arXiv:1505.05245 and arXiv:2007.11150), r²SCAN put the d states of Zn and Cd 1.6 to 3.2 eV too high.", "Energies are from the Fermi level, and states are counted down to −12 eV, or −17 for Zn 3d, In 5s and In 5p. A shell may have gaps between its marks, so its centre is a mean and needn't be a level. Weight in a distant band can pull a mark far out, and the centre too.", "Densities of states are of both spins, and are converged to about 5%, except beside narrow peaks and in dips. Those at the Fermi level are averaged over about 0.1 eV, so beside a steep edge they take in its tail.", "The rest of the states lies in shells that aren't named, such as most elements' outer s, or in no orbital, as between the atoms. Most metals' empty p shells aren't projected on, so their neighbours' counts and shares take in part of that weight.", "These states are calculated without spin–orbit coupling, which would split In 5p and Pt 5d."], "structure": {"cell": {"a": 2.963, "c": 7.206}, "sites": [["Pt", "2g", 0, 0, 0.2288], ["Zn", "1c", 0.5, 0.5, 0], ["In", "1d", 0.5, 0.5, 0.5]], "relaxed_in": "r²SCAN", "starting_structure": "a guess, made by putting other elements into a known structure and scaling its cell"}, "values": {"filled_shells": {"Pt 5d": {"electrons_per_atom": 9.2, "centre_eV": -3.71, "lower_mark_eV": -6.1, "upper_mark_eV": -2.1}, "Zn 3d": {"electrons_per_atom": 10.0, "centre_eV": -7.66, "lower_mark_eV": -8.1, "upper_mark_eV": -6.5}, "In 5s": {"electrons_per_atom": 1.0, "centre_eV": -7.52, "lower_mark_eV": -10.6, "upper_mark_eV": -3.0}, "In 5p": {"electrons_per_atom": 2.3, "centre_eV": -4.94, "lower_mark_eV": -9.1, "upper_mark_eV": -1.1}}, "states_at_the_fermi_level_per_eV_per_atom": 0.33, "mean_states_per_eV_per_atom_in_ranges_from_the_fermi_level": {"−1.5 to 0 eV": 0.24, "−0.3 to 0 eV": 0.27, "0 to 0.3 eV": 0.44, "0 to 1.5 eV": 0.34}, "shares_at_the_fermi_level_percent": {"Pt 5d": 48, "In 5p": 23, "In 5s": 4, "Zn 3d": 1, "the rest": 25}, "states_at_the_fermi_level_per_eV_per_atom_of_its_element": {"Pt 5d": 0.31, "Zn 3d": 0.008, "In 5s": 0.046, "In 5p": 0.31}}, "ground_state": {"method": "r²SCAN", "program": "our DFT code", "energy_above_hull_meV_per_atom": 107, "magnetic_order": "none"}, "notes_on_the_results": {"notes": ["Within 1.5 eV of the Fermi level the density of states, per eV and atom and averaged over about 0.1 eV, is highest (0.50) at +0.20 eV. It stays above half of that from −0.23 to +1.48 eV. Within 1.5 eV of the Fermi level it is lowest (0.20) at −0.60 eV."]}, "run_times": {"this_property": ["Our DFT code, r²SCAN single point with density of states (4 atoms, 720 k-points, 4,356-point k-mesh for the density of states): 25 s on 4 vCPUs (AMD EPYC)."]}}